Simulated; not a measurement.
{"formula": "SrAu2GeSe4", "space_group": "I222", "property": "Seebeck coefficient against doping and temperature", "of": {"carriers": "holes"}, "method": {"name": "Boltzmann equation at a constant relaxation time, on HSE06's bands with spin–orbit coupling, as our own script fitted them to its levels and r²SCAN's", "program": "The DFT code and BoltzTraP2 26.3.1", "known_error": "In our tests on 16 doped crystals with gaps under 1 eV in r²SCAN, it missed 66 measured coefficients by 20 μV/K in the median, and nine in ten by under 70."}, "notes": ["BoltzTraP2 interpolated the bands from 155 k-points that symmetry leaves distinct, and misses further points near the edges by about 1 meV.", "Each mass is that of one parabolic band with as many holes and the same conductivity or Seebeck coefficient.", "The values without an axis are for grains of all orientations side by side.", "While one sign of carrier conducts, the coefficient depends on how the relaxation time changes with energy, and not on its length. The second set of values has scattering in proportion to the density of states, which in doped crystals missed measurements by more, nearly always falling short, and sometimes had the wrong sign.", "The highest power factor is sought among the dopings of 10¹⁷ to 10²¹ per cm³ that give the coefficient the carriers' own sign, and leave the Fermi level within 0.5 eV of the gap.", "Doping only moves the Fermi level in the static crystal's bands, which is crude at 10²¹ per cm³. Phonon drag and polarons are left out, and whether the crystal can be so doped or so heated isn't calculated."], "caution": "Some of these results are doubtful; see the notes after them.", "structure": {"cell": {"a": 6.666, "b": 7.751, "c": 8.175}, "sites": [["Sr", "2a", 0, 0, 0], ["Au", "4h", 0.5, 0.3103, 0], ["Ge", "2d", 0, 0.5, 0], ["Se", "8k", 0.2009, 0.3219, 0.1726]], "relaxed_in": "r²SCAN+rVV10", "starting_structure": "a calculated one, made by putting other elements into a structure from the Materials Project or the Crystallography Open Database and relaxing it with the learned potential PET-OMat"}, "values": {"net_doping_per_cm3": [1e+18, 1e+19, 1e+20, 1e+21], "seebeck_coefficient_microvolt_per_K": {"300 K": [420, 226, 71, null], "600 K": [503, 307, 128, null], "900 K": [550, 356, 170, null]}, "seebeck_coefficient_with_scattering_by_density_of_states_microvolt_per_K": {"300 K": [379, 188, 45, null], "600 K": [459, 263, 90, null], "900 K": [502, 308, 124, null]}, "seebeck_coefficient_by_axis_microvolt_per_K": {"a": {"300 K": [434, 240, 84, null], "600 K": [525, 328, 148, null], "900 K": [571, 383, 195, null]}, "b": {"300 K": [413, 219, 67, null], "600 K": [496, 299, 122, null], "900 K": [541, 348, 162, null]}, "c": {"300 K": [421, 227, 70, null], "600 K": [502, 306, 126, null], "900 K": [549, 354, 166, null]}}, "conductivity_over_relaxation_time_1e18_per_ohm_m_s": {"300 K": [0.06, 0.6, 5.8, null], "600 K": [0.059, 0.58, 5.6, null], "900 K": [0.056, 0.56, 5.4, null]}, "conductivity_over_relaxation_time_by_axis_1e18_per_ohm_m_s": {"a": {"300 K": [0.019, 0.2, 2.3, null], "600 K": [0.022, 0.22, 2.4, null], "900 K": [0.024, 0.24, 2.5, null]}, "b": {"300 K": [0.059, 0.59, 5.3, null], "600 K": [0.055, 0.54, 5.0, null], "900 K": [0.051, 0.5, 4.7, null]}, "c": {"300 K": [0.1, 1.0, 9.8, null], "600 K": [0.099, 0.99, 9.4, null], "900 K": [0.094, 0.93, 8.9, null]}}, "undoped_seebeck_coefficient_microvolt_per_K": {"600 K": -53, "900 K": -28}, "undoped_seebeck_coefficient_with_scattering_by_density_of_states_microvolt_per_K": {"600 K": -26, "900 K": 51}, "undoped_seebeck_coefficient_by_axis_microvolt_per_K": {"a": {"600 K": -584, "900 K": -394}, "b": {"600 K": -138, "900 K": -90}, "c": {"600 K": 323, "900 K": 240}}, "undoped_conductivity_over_relaxation_time_1e18_per_ohm_m_s": {"600 K": 7.4e-05, "900 K": 0.0051}, "undoped_conductivity_over_relaxation_time_by_axis_1e18_per_ohm_m_s": {"a": {"600 K": 5.4e-05, "900 K": 0.0039}, "b": {"600 K": 7.6e-05, "900 K": 0.005}, "c": {"600 K": 9.4e-05, "900 K": 0.0064}}, "undoped_carriers_of_each_sign_per_cm3": {"600 K": 610000000000000.0, "900 K": 4.5e+16}, "fermi_level_below_the_valence_band_top_eV": {"300 K": [-0.06, 0.01, 0.13, null], "600 K": [-0.18, -0.05, 0.12, null], "900 K": [-0.31, -0.13, 0.09, null]}, "conductivity_mass_in_electron_masses": {"300 K": [0.47, 0.47, 0.48, null], "600 K": [0.48, 0.48, 0.5, null], "900 K": [0.5, 0.51, 0.53, null]}, "seebeck_mass_in_electron_masses": {"300 K": [0.56, 0.56, 0.53, null], "600 K": [0.54, 0.54, 0.53, null], "900 K": [0.53, 0.53, 0.53, null]}, "highest_power_factor_over_relaxation_time_1e10_W_per_m_K2_s": {"300 K": 3.6, "600 K": 9.3, "900 K": 16}, "doping_at_that_power_factor_per_cm3": {"300 K": 3e+19, "600 K": 8e+19, "900 K": 1e+20}, "seebeck_coefficient_at_that_power_factor_microvolt_per_K": {"300 K": 138, "600 K": 143, "900 K": 150}, "gap_of_these_bands_eV": 1.11}, "ground_state": {"method": "r²SCAN+rVV10", "program": "dft", "energy_above_hull_meV_per_atom": 33, "magnetic_order": "none"}, "notes_on_the_results": {"notes": ["The bands are r²SCAN's, corrected by a fit to HSE06's own levels at 38 k-points. Near the edges the fit misses a point that is left out of it by about 1 meV, on average.", "The bands have a gap of 1.11 eV, against a gap of 0.71 eV in r²SCAN with spin–orbit coupling.", "Within 0.3 eV of their top, the valence bands have maxima at the zone-boundary point k = (0, 0, 1) (one valley). Here k is in the reciprocal axes of the conventional cell. Valleys with a barrier of under 15 meV between them count as one.", "The undoped values hang on the gap, and the coefficient above all on the assumption that electrons and holes have the same relaxation time. At 900 K the two sets disagree even in its sign, so the bands alone don't settle it. At 600 and 900 K they hold only for a perfect crystal, since a real one's defects can outnumber so few carriers. At 600 K the coefficient can be tens of μV/K off, since the sums count no state over 18 kT from the Fermi level. At 300 K the gap is too wide for the sums to give them.", "A null Seebeck coefficient at one doping is where the Fermi level would lie over 0.5 eV beyond the gap, which wasn't calculated.", "The remaining notes are on the crystal's structure and ground state.", "At its size, the gap in r²SCAN+rVV10 is typically 20 to 40% too narrow, by our tests, and can be under half the real one."]}, "run_times": {"this_property": ["r²SCAN single point, 2 runs (8 atoms): 9 s (45 k-points) and 16 s (192 k-points) on 4 vCPUs (AMD EPYC).", "r²SCAN single point with band energies, 2 runs (8 atoms, 108 k-points): 14 s (bands at 4 k-points) and 32 s (bands at 95 k-points) on 4 vCPUs (AMD EPYC).", "r²SCAN+SOC single point with band energies, 5 runs (8 atoms, 96 k-points): from 8 s (bands at 8 k-points) to 42 s (bands at 68 k-points) on 16 vCPUs, summing to 2.0 min.", "Gaussian-process model of a hybrid's correction to the bands, 3 runs: 1 s each on 4 vCPUs (Intel Xeon), summing to 3 s.", "HSE06+SOC single point with band energies, 2 runs (8 atoms, 3×3×3 k-mesh, light settings): 86 s (bands at 12 k-points) and 3.4 min (bands at 18 k-points) on 16 vCPUs.", "BoltzTraP2, band interpolation and Boltzmann transport (8 atoms, 6 bands, 155 irreducible k-points): 4 s on 4 vCPUs (Intel Xeon).", "BoltzTraP2, band interpolation and search for valleys (8 atoms, 6 bands, 155 irreducible k-points): 2 s on 4 vCPUs (Intel Xeon).", "Together these used 1.9 vCPU-hours."]}}